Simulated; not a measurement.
{"formula": "CoPd2Se2", "space_group": "Ibam", "property": "phonon-limited electrical resistivity", "method": {"name": "An attempt at harmonic phonons and their coupling to each spin's electrons by linear response in PBEsol, without spin–orbit coupling", "program": "dft", "known_error": "It leaves out magnons and disorder of the spins, and in our tests it gave 0.24 to 0.79 times the measured resistivities of seven magnets that are ordered at 300 K, and Fe's current a polarisation of 21%, against 77% measured in a film (arXiv:2412.20531)."}, "notes": ["It's in PBEsol since we don't run r²SCAN's linear response on magnets.", "The remaining notes are on the crystal's structure and ground state.", "r²SCAN can give a metal moments that are too large, or that the real one lacks, and can choose the wrong order.", "r²SCAN puts the magnetic metals Cr, Fe and Co too low in energy beside many of their compounds, so this crystal's energy above the hull may be too high."], "caution": "The crystal's structure or ground state is in some doubt; see the notes after the results.", "structure": {"cell": {"a": 6.036, "b": 10.611, "c": 5}, "sites": [["Co", "4a", 0, 0, 0.25], ["Pd", "8j", 0.122, 0.3868, 0], ["Se", "8j", 0.2122, 0.141, 0]], "relaxed_in": "r²SCAN", "starting_structure": "a calculated one from the Materials Project"}, "values": {"resistivity_300K_microohm_cm": null}, "ground_state": {"method": "r²SCAN", "program": "dft", "energy_above_hull_meV_per_atom": 62, "magnetic_order": "antiferromagnetic"}, "notes_on_the_results": {"notes": ["No value is given. PBEsol loses its moments, so the response would be of another state than the ground state's. Either state may be the real one.", "The remaining notes are on the crystal's structure and ground state.", "A non-collinear magnetic order, of which none was calculated, is likely to be lower.", "In its magnetic order, a distortion shifts atoms by up to 0.01 Å, which is averaged out in the structure that is given."]}, "run_times": {"this_property": ["PBEsol single point (20 atoms, 36 k-points, spin-polarised): 29 s on 4 vCPUs (Intel Xeon).", "PBEsol single point (20 atoms, 320 k-points, spin-polarised): 97 s on 16 vCPUs (Intel Xeon).", "PBEsol relaxation, 2 runs (20 atoms): 86 s (144 k-points, 8 steps) and 88 s (320 k-points, 4 steps) on 16 vCPUs (Intel Xeon).", "Together these used 74 vCPU-minutes."]}}